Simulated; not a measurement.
{"formula": "ScV3O9", "space_group": "C2/c", "property": "elastic stiffness", "method": {"name": "r²SCAN, from the stresses under strains of about 1% with the atoms relaxed, at 0 K", "program": "dft", "known_error": "In our tests of r²SCAN on semiconductors and insulators without moments, the bulk modulus was typically 6% from the measured one (167 crystals), and the shear modulus 4%, mostly too high (57)."}, "notes": ["The constants are the independent ones, in Voigt's notation, with x along a and y in the plane of a and b.", "The first three moduli are a polycrystal's, as Hill's means of Reuss's and Voigt's bounds, and they give the sound speeds and the Debye temperature. The hydrostatic bulk modulus is a single crystal's, in the limit of zero pressure. The minimum conductivity is Cahill's estimate of what vibrations alone would carry in the same solid fully disordered, at high temperature, and isn't the crystal's.", "An elastically stable crystal can still have unstable vibrations.", "The remaining notes are on the crystal's structure and ground state.", "In our tests on thirteen oxides of pentavalent V, the gap in r²SCAN was from 13% narrower than the measured one to 30% wider, and more often wider."], "values": {"bulk_modulus_GPa": 34.0, "shear_modulus_GPa": 23.6, "young_modulus_GPa": 57.6, "poisson_ratio": 0.22, "elastically_stable": true, "elastic_constants_GPa": {"C11": 55.3, "C12": 22.7, "C13": 11.0, "C22": 80.2, "C23": 29.3, "C33": 57.8, "C44": 15.6, "C55": 33.7, "C66": 32.9, "C15": -4.2, "C25": 7.6, "C35": 8.2, "C46": 1.6}, "density_g_per_cm3": 2.66, "hydrostatic_bulk_modulus_GPa": 32.5, "bulk_modulus_bounds_GPa": [32.5, 35.5], "shear_modulus_bounds_GPa": [22.1, 25.1], "universal_anisotropy_index": 0.76, "bulk_over_shear_modulus": 1.44, "young_moduli_along_x_y_z_GPa": [47.3, 59.0, 45.9], "linear_compressibilities_along_x_y_z_per_TPa": [13.6, 4.1, 13.0], "longitudinal_sound_speed_km_per_s": 4.97, "transverse_sound_speed_km_per_s": 2.98, "mean_sound_speed_km_per_s": 3.3, "debye_temperature_K": 386, "minimum_lattice_thermal_conductivity_W_per_m_K": 0.94}, "structure": {"cell": {"a": 14.39, "b": 7.134, "c": 10.293, "beta": 125.99}, "sites": [["Sc", "4c", 0.25, 0.25, 0], ["V", "4e", 0, 0.4683, 0.25], ["V", "8f", 0.1172, 0.1023, 0.1774], ["O", "4a", 0, 0, 0], ["O", "8f", 0.0698, 0.3236, 0.1935], ["O", "8f", 0.0976, 0.3986, 0.9019], ["O", "8f", 0.1575, 0.0309, 0.8341], ["O", "8f", 0.2251, 0.1281, 0.1627]], "relaxed_in": "r²SCAN", "starting_structure": "a calculated one from the Alexandria database"}, "ground_state": {"method": "r²SCAN", "program": "dft", "energy_above_hull_meV_per_atom": 0, "magnetic_order": "none"}, "run_times": {"this_property": ["r²SCAN relaxation in a fixed cell for the elastic constants, 9 runs (26 atoms, 45 k-points): from 13 s (3 steps) to 28 s (6 steps) on 16 vCPUs (AMD EPYC), summing to 3.1 min."]}}